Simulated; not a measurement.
{"step": "RuCp2* + H* → Ru(Cp)* + CpH*", "abbreviations": {"CpH": "cyclopentadiene, C5H6", "Cp": "cyclopentadienyl, C5H5"}, "face": "Ru(10-15)", "about": "Part of a network of reactions for the thermal atomic layer deposition of Ru on itself. The slab was cut from the crystal at rev-vdW-DF2's lattice (a = 2.711, c = 4.276 Å), and is 7.2 Å thick, with its lowest 50% of atoms held. It has narrow (0001) terraces, between steps of both close-packed sorts. In rev-vdW-DF2's tests of this slab with Cl, CO and an adatom, a finer k-mesh than the energies' moved an energy of adsorption by up to 0.01 eV (0.6%), a wider cell (where the site was the same) by 0.01 eV (0.6%), and more held layers by 0.13 eV (7.0%), where the percentages are of those energies' mean size.", "method": "Plane-wave PAW DFT in our DFT code. rev-vdW-DF2 made the structures and vibrations, from starts that learned potentials proposed, and r²SCAN+rVV10, optB88-vdW and RPBE are single points on those structures. optB88-vdW is close kin to rev-vdW-DF2, so their agreement shows little, and RPBE has no dispersion, so it binds large fragments too weakly. A star marks what is adsorbed. Each fragment is alone in its cell on a clean face, where a film that grows is crowded and rough. Energies are electronic, with no zero-point energy unless they say so. The slab is Ru100, with its lowest 50 atoms held, in a cell of 1.69 nm² by 25 Å, with a dipole correction. Its k-mesh is 2×2 shifted for structures and 2×2 shifted for energies, which are extrapolated from a Gaussian smearing of 0.2 eV. Each energy had a search for lower electronic states. rev-vdW-DF2's also tested for a magnet, and the other methods have spin only where it found one. Wavenumbers are with the slab held still, so by the reduced mass the stretch of a bond to one of its atoms is too low, by up to about half where that atom is much the lighter. Reactants and products are each at their lowest found, and apart, from runs that aren't among those timed here. For a metal complex that any cycle doses, a whole silane, H2, O2, O3 and N2O, that is only among the forms in which it lands from the gas. Atoms count as bonded within 1.22 times the sum of their covalent radii plus 0.1 Å, and hollows of different stacking aren't told apart.", "search": "The learned potential PET-MAD began 64 scans, and refined the lowest. Another learned potential climbed from 32 copies of the lowest tops. DFT tried 1 of the lowest paths, and a lower one may exist. Moves between sites and conformers are taken to be faster than the step. One calculator jumped between all these structures, which is the likely cause of any warning on its trajectory's energy.", "known_errors": ["Against 15 barriers of small molecules on Ru, Rh, Ir and NiAl, derived from measurements (three are those of functionals that match molecular beams, one of them RPBE), the mean absolute error was 0.41 eV (46% of the mean size) in rev-vdW-DF2, 0.50 (55%) in r²SCAN+rVV10, 0.35 (39%) in optB88-vdW and 0.16 (18%) in RPBE. On average rev-vdW-DF2 put the 7 from the gas 0.56 eV (77%) too low, the 5 splittings on the surface 0.29 eV (31%) too low and the 3 recombinations 0.28 eV (22%) too high. In rev-vdW-DF2, 29 differences between them of over 0.2 eV (0.87 on average) were 58% off, and 86% had the right sign. So rev-vdW-DF2 missed our pass mark (0.2 eV and 25%, with differences under 50% off and 85% right in sign). RPBE met it. Trends between faces are barely tested. No measured case had a halogen, a precursor or a large ligand, or was on Mo or a silicide.", "In all 26 whole reactions that were checked against tabulated enthalpies (of metal halides, carbonyls and RuO₄), all four methods put the way from the gaseous precursor to the film too far uphill, by a mean 1.6 to 1.9 eV a molecule (47% to 57% of the mean size). Their spread doesn't show this error, and how it's shared among the steps is unknown.", "A random 162 steps were searched again on PET-MAD alone, about three times as hard and from another seed. In rev-vdW-DF2 its top was over 0.1 eV lower (about 14% of a typical barrier) in 24, and that much higher in 11. Only 10 of the lower ones were converged saddles that lead to the products, and those were at most 0.5 eV lower.", "As a test of the program alone, VASP made r²SCAN+rVV10 single points on the same structures for 1099 steps of smaller fragments without spin. Its barriers differed from our DFT code's by a mean 0.004 eV (0.6% of their mean size), and by at most 0.03."], "outcome": "On the lowest proposed path DFT couldn't converge this step's saddle, so the barrier is only an estimate, which may be too high or too low. The top is no stationary point: DFT relaxed it with its reacting coordinates held where PET-MAD's path was highest, and with springs on any other bond within the adsorbate that was about to part. Its distances from the slab were held too, as a first relaxation slid away from that point or was otherwise unsound. ", "reaction_energy_eV": {"rev-vdW-DF2": -1.29, "r²SCAN+rVV10": -1.34, "optB88-vdW": -1.35, "RPBE": -1.86, "range": "0.57 eV, 39% of their mean size (0.06 eV without RPBE)", "signs": "agree"}, "in_rev-vdW-DF2": {"apart": {"RuCp2*": "Ru to 5 Ru; C to 1 Ru (×6)", "H*": "H to 2 Ru", "Ru(Cp)*": "Ru to 5 Ru; C to 1 Ru (×4)", "CpH*": "C to 1 Ru (×4)"}, "at_the_top": {"bonds_to_the_slab_Å": {"Ru1–Ru(s)": [2.52, 2.56, 2.64, 2.64, 2.66], "C2–Ru(s)": [2.21, 2.48], "C10–Ru(s)": [2.19], "C16–Ru(s)": [2.16], "C18–Ru(s)": [2.32, 2.35], "C20–Ru(s)": [2.32], "H22–Ru(s)": [1.71, 1.93]}, "own_bonds_Å": {"Ru1–C4": 2.35, "C2–C4": 1.49, "Ru1–C6": 2.17, "C4–C6": 1.43, "Ru1–C8": 2.41, "C6–C8": 1.43, "C2–C10": 1.46, "C8–C10": 1.46, "C12–C14": 1.37, "C14–C16": 1.45, "C16–C18": 1.46, "C18–H19": 1.14, "C12–C20": 1.49, "C18–C20": 1.55}, "bader_charge_e": -0.7, "bader_charges_e": {"Ru1": 0.15, "C2": -0.18, "C4": -0.09, "C6": -0.13, "C8": -0.11, "C10": -0.12, "C12": -0.05, "C14": -0.03, "C16": -0.15, "C18": -0.21, "C20": -0.13}, "work_function_eV": {"clean": 4.87, "with_it": 4.24}, "d_band_centre_of_the_bonded_atoms_when_clean_eV": -1.43, "largest_move_of_a_slab_atom_Å": 0.18, "wavenumbers_cm-1": "703i 56 63 92 95 117 130 148 160 180 207 239 241 252 320 367 418 507 546 566 633 672 703 714 730 742 750 763 764 785 809 837 847 857 917 925 951 965 983 998 1016 1022 1038 1069 1083 1143 1177 1184 1242 1275 1290 1322 1335 1358 1458 1553 2521 2616 2907 3016 3090 3091 3098 3104 3113 3114"}}, "notes": ["Whatever has over nine atoms other than H is in a wider cell than the rest. Each energy is taken against its own cell's clean slab."], "notes_on_the_results": {"doubts": ["Ru(Cp)* has a ring that lies on the slab, and holds its Ru by only one carbon, so it's well on the way to splitting."]}, "run_times": ["a search for a fragment's poses with the learned potential PET-MAD (121 atoms): 1,152 s on 16 vCPUs (AMD EPYC).", "a search for a step's saddles with the learned potential PET-MAD (122 atoms): 5,818 s on 16 vCPUs (AMD EPYC).", "rev-vdW-DF2 search for a saddle and its ends in our DFT code, with the learned potential PET-MAD choosing the steps (122 atoms): 12,417 s on 16 vCPUs (AMD EPYC).", "rev-vdW-DF2 relaxation of a slab in our DFT code (100 atoms): 60 s on 16 vCPUs (AMD EPYC).", "rev-vdW-DF2 single point on a slab in our DFT code, with a search for lower electronic states, 3 runs (100 to 122 atoms): 44 to 2,337 s each on 16 vCPUs (AMD EPYC, Intel Xeon).", "r²SCAN+rVV10 single point on a slab in our DFT code, with a search for lower electronic states, 2 runs (100 to 122 atoms): 226 to 957 s each on 16 vCPUs (AMD EPYC, Intel Xeon).", "optB88-vdW single point on a slab in our DFT code, with a search for lower electronic states, 2 runs (100 to 122 atoms): 54 to 155 s each on 16 vCPUs (AMD EPYC, Intel Xeon).", "RPBE single point on a slab in our DFT code, with a search for lower electronic states, 2 runs (100 to 122 atoms): 59 to 323 s each on 16 vCPUs (Intel Xeon).", "searches for saddles and their ends with a learned potential, and not DFT (122 atoms): 36 s on one shared H100.", "rev-vdW-DF2 relaxation of a held top in our DFT code, with the learned potential PET-MAD choosing the steps (122 atoms): 453 s on 16 vCPUs (AMD EPYC).", "rev-vdW-DF2 force constants of an adsorbate by finite differences in our DFT code, 4 runs (122 atoms): 1,276 to 4,649 s each on 16 vCPUs (AMD EPYC, Intel Xeon)."]}